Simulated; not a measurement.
{"what": "The passage of one Ag atom through monolayer GaSe with one Se vacancy in the upper face.", "series": ["Metals through monolayer GaSe with one Se vacancy in the upper face (the metal changes)", "Ag through openings in monolayer GaSe (the opening changes)", "Ag through sheets with one chalcogen vacancy in the upper face (the sheet changes)"], "method": "Plane-wave PAW DFT in our DFT code, with a smooth cutoff about 450 eV, Gaussian smearing of 0.01 eV, a dipole correction and a search for lower electronic states at each minimum and top. Structures, and every value that names no other method, are from r²SCAN+rVV10 on Γ alone, at its own lattice constant. The values of HSE06+rVV10, rev-vdW-DF2, RPBE are single points at those structures, and not their own minima or saddles. HSE06's rVV10 has our DFT code's own fitted damping. RPBE has no dispersion. Each value under energies includes the change that r²SCAN+rVV10 gave on a Γ-centred 3×3 k-mesh. The periodic cell is neutral, with one guest, and the sheet free-standing, with no substrate, metal film or field. Energies are static, with no zero-point or thermal terms, and with collinear spin and no spin–orbit coupling.", "search": "The learned potential PET-MAD-S 1.6 proposed the structures: it dropped the atom on up to ten spots of each face (or of one, where they're alike) and put it at 16 random places in the sheet, all within 2.8 Å of the defect's middle, and relaxed 7 ways through, of which 2 had their minima relaxed in DFT. The minima and tops given here were then relaxed in r²SCAN+rVV10, with every atom free and the cell fixed, the tops by a climbing elastic band. The atom was also dropped into the widest channel in r²SCAN+rVV10 itself. The path is the lowest over all those hops, which may be joined through copies by symmetry. Hops that looked far lower than the highest weren't climbed. No path was tried on which the atom stays behind in place of one of the sheet's, so a lower route may exist.", "lab_check": "The barriers are unchecked, as we found no measured one for a metal's passage through a known opening. Against related measurements, mostly on supported sheets or bulk crystals, r²SCAN+rVV10 missed two of our marks. Taking a top under the free atom's energy plus 0.3 eV as passable, it gave 4 of 5 reported outcomes (3 of them inferred with DFT's help), but not the only one that was blocked, Au at bilayer silica. For K on graphene it gave a binding 46% (0.46 eV) stronger, and a height just over 7% lower, than those on graphite, against marks of 25% and 7%. It met our marks on 6 bond lengths in graphene's holes (1.2% off on average; 4 are EXAFS fits of N-doped carbon powders) and on adatoms' sites and magnetism (5 of 6 right, but not Co's site).", "known_errors": "The search can miss a lower path or minimum. A second one, with other random starts and twice the effort, moved 5 of 58 random cases' barriers by over 0.1 eV: one down by 0.4 eV (53%), and four up by 8 to 14%. Another learned potential led DFT to a barrier over 0.1 eV lower in 2 of 27 (by 4 to 5%), and to such a deeper minimum in 1 of 28 (by 7% of its binding). Cells about twice as large moved 10 barriers by 0.05 eV on average (1.5% of their mean, but 45% of the smallest), and their binding energies by up to 7%, though the cases that depend most on the k-mesh weren't among them. In 4 cases VASP, on the same structures, differed by up to 0.02 eV in the barrier (at most 8%) and up to 0.13 eV in the binding energy (29% of that one).", "definitions": "A minimum counts if the guest has pulled none of the sheet's atoms from its place and lies within 3.6 Å of the defect's axis, or else only where no other was found. A landing is the lowest such one that an atom dropped from that side relaxed into, which can lie within the sheet, or at which the proposed paths stopped at over 2.9 Å from the middle on that side, if the way from there has the same top. A barrier is the path's top over that landing, so it leaves out the energy to get away again afterwards. The binding energy is the free atom's and the empty sheet's, less that of the deepest minimum that counts, which needn't lie on the path. A height is over the sheet's middle plane, as that lies about the atom. The solid metal is fcc Ag. An atom is out of its place if it has lost over half of its bonds or, except at a landing, if the guest has taken its site. Such exchanges weren't searched for, and can lie much deeper.", "empty_sheet": {"cell": "Ga32Se31", "unstrained_lattice_constant_A": 3.751, "faces_are_alike": false, "widest_straight_channel_radius_to_the_nuclei_A": 2.03, "cell_moment_muB": {"r²SCAN+rVV10": 0.0, "HSE06+rVV10": 0.0, "rev-vdW-DF2": 0.0, "RPBE": 0.0}, "highest_filled_and_lowest_empty_level_from_the_upper_vacuum_eV": {"r²SCAN+rVV10": [-5.81, -3.96], "HSE06+rVV10": [-6.02, -3.8]}, "about": "This is the lowest form that was found from starts near the plain cut. One whose atoms have hopped to other sites could be lower.", "largest_move_as_the_opening_relaxed_A": 0.32}, "free_atom_moment_muB": {"r²SCAN+rVV10": 1.0, "HSE06+rVV10": 1.0, "rev-vdW-DF2": 1.0, "RPBE": 1.0}, "outcome": "On the way from below the atom meets a trap, out of which it has to climb about 1.2 eV in r²SCAN+rVV10, more than the barrier from that side.", "energies": {"barrier_from_above_eV": {"r²SCAN+rVV10": 1.94, "HSE06+rVV10": 1.77, "rev-vdW-DF2": 1.59, "RPBE": 1.63}, "barrier_from_below_eV": {"r²SCAN+rVV10": 0.68, "HSE06+rVV10": 0.7, "rev-vdW-DF2": 0.55, "RPBE": 0.8}, "binding_energy_eV": {"r²SCAN+rVV10": 2.4, "HSE06+rVV10": 2.1, "rev-vdW-DF2": 1.9, "RPBE": 1.11}, "top_over_the_free_atom_eV": {"r²SCAN+rVV10": -0.45, "HSE06+rVV10": -0.34, "rev-vdW-DF2": -0.31, "RPBE": 0.52}, "deepest_minimum_over_the_solid_metal_eV": {"r²SCAN+rVV10": 0.77}, "top_over_the_solid_metal_eV": {"r²SCAN+rVV10": 2.71}, "deepest_minimum_over_an_adatom_on_the_perfect_sheet_eV": {"r²SCAN+rVV10": -1.76, "HSE06+rVV10": -1.57, "rev-vdW-DF2": -1.3, "RPBE": -1.06}, "top_over_an_adatom_on_the_perfect_sheet_eV": {"r²SCAN+rVV10": 0.19, "HSE06+rVV10": 0.2, "rev-vdW-DF2": 0.28, "RPBE": 0.57}}, "agreement": {"barrier_from_above": "The 4 functionals span 0.35 eV (18% of r²SCAN+rVV10's value), and agree on the sign.", "binding_energy": "The 4 functionals span 1.29 eV (54% of r²SCAN+rVV10's value), and agree on the sign.", "top_over_the_free_atom": "The 4 functionals span 0.97 eV (216% of r²SCAN+rVV10's value), and differ in sign."}, "rates": {"about": "log₁₀ of the passages a second of an atom at the upper landing, by Arrhenius's law with an assumed, and not calculated, attempt frequency of 10¹³ per second. It leaves out getting away on the far side, and the atom's leaving by easier ways.", "at_100_C": {"r²SCAN+rVV10": -13.2, "HSE06+rVV10": -10.9, "rev-vdW-DF2": -8.5, "RPBE": -9.0, "spread_in_decades": 4.7}, "at_400_C": {"r²SCAN+rVV10": -1.5, "HSE06+rVV10": -0.3, "rev-vdW-DF2": 1.1, "RPBE": 0.8, "spread_in_decades": 2.6}}, "landing_from_above": {"height_A": 2.44, "nearest_neighbours_A": {"Ga": [2.51, 2.52, 2.52]}, "guest_hirshfeld_moment_muB": 0.2, "guest_bader_charge_e": -0.21, "largest_move_of_a_sheet_atom_A": 0.43, "cell_moment_muB": {"r²SCAN+rVV10": 1.0, "HSE06+rVV10": 1.0, "rev-vdW-DF2": 1.0, "RPBE": 1.0}, "highest_filled_and_lowest_empty_level_from_the_upper_vacuum_eV": {"r²SCAN+rVV10": [-4.39, -3.86], "HSE06+rVV10": [-4.57, -3.74]}}, "landing_from_below": {"height_A": -4.02, "nearest_neighbours_A": {"Se": [2.68, 2.69, 2.73]}, "guest_hirshfeld_moment_muB": 0.0, "guest_bader_charge_e": 0.45, "largest_move_of_a_sheet_atom_A": 0.49, "cell_moment_muB": {"r²SCAN+rVV10": 1.0, "HSE06+rVV10": 1.0, "rev-vdW-DF2": 1.0, "RPBE": 1.0}, "highest_filled_and_lowest_empty_level_from_the_upper_vacuum_eV": {"r²SCAN+rVV10": [-4.92, -4.39], "HSE06+rVV10": [-5.07, -4.28]}}, "top_of_the_path": {"height_A": -2.18, "nearest_neighbours_A": {"Se": [2.47, 2.59, 2.64], "Ga": [2.49]}, "guest_hirshfeld_moment_muB": 0.04, "guest_bader_charge_e": 0.19, "sheet_bonds_opened": ["Ga–Se from 2.46 to 4.87 Å", "Ga–Se from 2.46 to 3.06 Å"], "largest_move_of_a_sheet_atom_A": 1.77, "cell_moment_muB": {"r²SCAN+rVV10": 1.0, "HSE06+rVV10": 1.0, "rev-vdW-DF2": 1.0, "RPBE": 1.0}, "highest_filled_and_lowest_empty_level_from_the_upper_vacuum_eV": {"r²SCAN+rVV10": [-5.23, -4.78], "HSE06+rVV10": [-5.36, -4.72]}, "energy_of_bending_the_sheet_alone_eV": 3.09}, "path": {"about": "From above to below, in r²SCAN+rVV10, without the finer mesh. Energies count from the landing from above, and the images' include the smearing's entropy.", "steps": [{"minimum_eV": 0.0, "height_A": 2.44, "nearest_neighbours_A": {"Ga": [2.51, 2.52, 2.52]}}, {"hop": "climbed", "top_eV": 1.81, "images_height_A": [2.44, 1.36, 0.5, 0.23, -0.44, -1.26, -1.27, -1.13, -1.08], "images_eV": [0.0, 0.33, 0.37, 0.55, 1.28, 1.81, 1.74, 1.08, 0.65], "images_cell_moment_muB": [1.0, 1.0, 1.0, 1.0, 1.0, 1.0, 1.0, 1.0, 1.0]}, {"minimum_eV": 0.65, "height_A": -1.08, "nearest_neighbours_A": {"Ga": [2.48, 2.69], "Se": [2.59, 2.59, 2.63]}}, {"hop": "climbed", "top_eV": 1.87, "images_height_A": [-1.08, -1.1, -1.21, -1.55, -2.18, -3.15, -3.7, -4.14], "images_eV": [0.65, 0.91, 1.58, 1.76, 1.87, 1.74, 1.79, 1.46], "images_cell_moment_muB": [1.0, 1.0, 1.0, 1.0, 1.0, 1.0, 1.0, 1.0], "its_dips_relaxed": [{"minimum_eV": 1.72, "height_A": -3.3, "nearest_neighbours_A": {"Se": [2.45, 2.61, 2.62], "Ga": [2.69]}}]}, {"minimum_eV": 1.46, "height_A": -4.14, "nearest_neighbours_A": {"Se": [2.68, 2.73, 2.73]}}, {"hop": "climbed", "top_eV": "at one of its ends", "images_height_A": [-4.14, -4.11, -4.09, -4.13, -4.02], "images_eV": [1.46, 1.44, 1.41, 1.45, 1.35], "images_cell_moment_muB": [1.0, 1.0, 1.0, 1.0, 1.0]}, {"minimum_eV": 1.35, "height_A": -4.02, "nearest_neighbours_A": {"Se": [2.68, 2.69, 2.73]}}], "crosses_this_far_from_the_axis_A": 0.3, "higher_paths_tops_eV": [2.31]}, "structures": {"about": "Cartesian positions in Å, from r²SCAN+rVV10, of the guest and of 24 of the sheet's atoms about its way.", "cell": [[15.003, 0.0, 0.0], [-7.501, 12.993, 0.0], [0.0, 0.0, 19.0]], "empty": ["Ga -1.61 0.93 1.16", "Ga -1.81 1.04 -1.29", "Se 0.00 0.00 -2.59", "Se -1.82 3.13 2.33", "Se -1.87 3.25 -2.37", "Ga 0.00 -1.85 1.16", "Ga 0.00 -2.09 -1.29", "Se 1.80 -3.14 2.33", "Se 1.88 -3.25 -2.37", "Ga 1.61 0.93 1.16", "Ga 1.81 1.04 -1.29", "Se 3.62 0.01 2.33", "Se 3.75 -0.01 -2.37", "Se 1.82 3.13 2.33", "Se 1.87 3.25 -2.37", "Ga 3.75 -2.16 1.22", "Ga 3.76 -2.17 -1.21", "Se -3.62 0.01 2.33", "Se -3.75 -0.01 -2.37", "Ga -1.85 -5.37 1.24", "Ga -3.75 -2.16 1.22", "Ga -3.76 -2.17 -1.21", "Se -1.80 -3.14 2.33", "Se -1.88 -3.25 -2.37"], "landing_from_above": ["Ag -0.03 -0.08 2.43", "Ga -1.77 1.24 1.17", "Ga -1.86 1.10 -1.26", "Se -0.01 -0.06 -2.37", "Se -1.88 3.33 2.42", "Se -1.86 3.27 -2.41", "Ga 0.03 -2.28 1.23", "Ga 0.00 -2.26 -1.21", "Se 1.91 -3.34 2.40", "Se 1.90 -3.28 -2.42", "Ga 1.76 1.19 1.17", "Ga 1.84 1.08 -1.25", "Se 3.62 0.02 2.35", "Se 3.74 -0.01 -2.36", "Se 1.86 3.30 2.41", "Se 1.85 3.26 -2.39", "Ga 3.71 -2.17 1.22", "Ga 3.73 -2.18 -1.21", "Se -3.62 0.03 2.35", "Se -3.75 0.00 -2.38", "Ga -1.88 -5.45 1.21", "Ga -3.69 -2.16 1.21", "Ga -3.73 -2.17 -1.22", "Se -1.88 -3.31 2.39", "Se -1.89 -3.28 -2.41"], "landing_from_below": ["Ag -1.91 -1.18 -3.98", "Ga -1.73 0.75 1.25", "Ga -1.84 1.10 -1.20", "Se -0.01 0.05 -2.52", "Se -1.83 3.06 2.31", "Se -1.90 3.25 -2.40", "Ga 0.01 -1.38 1.27", "Ga 0.07 -2.01 -1.10", "Se 1.79 -3.07 2.33", "Se 1.85 -3.20 -2.32", "Ga 1.76 0.77 1.15", "Ga 1.95 1.11 -1.31", "Se 3.78 -0.01 2.36", "Se 3.80 -0.03 -2.46", "Se 1.84 3.05 2.27", "Se 1.89 3.28 -2.46", "Ga 3.76 -2.17 1.23", "Ga 3.78 -2.15 -1.20", "Se -3.79 -0.01 2.41", "Se -3.75 -0.03 -2.33", "Ga -1.86 -5.32 1.27", "Ga -3.79 -2.20 1.33", "Ga -3.83 -2.18 -1.09", "Se -1.80 -3.11 2.34", "Se -1.86 -3.19 -2.20"], "top_of_the_path": ["Ag -0.07 -1.77 -2.03", "Ga -1.74 1.00 1.00", "Ga -1.77 1.10 -1.47", "Se 0.00 0.51 -2.99", "Se -1.82 3.12 2.29", "Se -1.92 3.37 -2.37", "Ga -0.03 -1.60 1.34", "Ga 0.06 -3.55 -0.30", "Se 1.84 -3.14 2.39", "Se 2.00 -3.34 -2.44", "Ga 1.76 1.03 1.00", "Ga 1.77 1.10 -1.47", "Se 3.62 0.03 2.27", "Se 3.76 -0.01 -2.39", "Se 1.82 3.13 2.30", "Se 1.93 3.37 -2.36", "Ga 3.74 -2.18 1.20", "Ga 3.75 -2.19 -1.22", "Se -3.63 0.03 2.26", "Se -3.76 -0.01 -2.39", "Ga -1.86 -5.34 1.27", "Ga -3.74 -2.18 1.19", "Ga -3.75 -2.20 -1.24", "Se -1.86 -3.14 2.41", "Se -2.05 -3.36 -2.51"]}, "run_times": ["relaxation with r²SCAN+rVV10 in our DFT code (4 atoms): 10 s on 8 vCPUs (AMD EPYC).", "starting structures, relaxed by the learned potential PET-MAD-S 1.6 (63 atoms): 33 s on 4 vCPUs (AMD EPYC).", "r²SCAN+rVV10 relaxations in our DFT code, with searches for lower electronic states, 26 runs (63 to 64 atoms): 45 to 341 s each on 16 vCPUs (AMD EPYC, Intel Xeon).", "a search for resting places and paths, by the learned potential PET-MAD-S 1.6 (64 atoms): 911 s on 8 vCPUs (Intel Xeon).", "r²SCAN+rVV10 climbing elastic band in our DFT code, with a search for lower electronic states at its top, 4 runs (64 atoms): 904 to 1,607 s each on 16 vCPUs (AMD EPYC, Intel Xeon).", "single points in our DFT code, with searches for lower electronic states, by r²SCAN+rVV10, rev-vdW-DF2, RPBE, 5 runs (1 to 64 atoms): 30 to 542 s each on 16 vCPUs (AMD EPYC, Intel Xeon).", "HSE06+rVV10 single point in our DFT code, started from r²SCAN+rVV10's, with searches for lower electronic states, 4 runs (63 to 64 atoms): 23 to 31 s each on one H200.", "single points in our DFT code, with searches for lower electronic states, by r²SCAN+rVV10 (63 atoms): 60 s on 16 vCPUs (AMD EPYC).", "HSE06+rVV10 single point in our DFT code, started from r²SCAN+rVV10's, with searches for lower electronic states (1 atoms): 14 s on one H100.", "r²SCAN+rVV10 relaxation of the solid metal in our DFT code (1 atoms): 7 s on 8 vCPUs (AMD EPYC)."]}